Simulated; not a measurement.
{"material": "amorphous Ta₀.₆Hf₀.₄O₂.₃ on 4H-SiC", "family": "amorphous insulators on GaN and silicon carbide", "design": {"channel": "4H-SiC", "host": "Ta", "guest": "Hf", "share": 0.4, "nitrogen": 0}, "what": "one periodic stack of amorphous Ta₀.₆Hf₀.₄O₂.₃ and 4H-SiC(0001), with two interfaces", "formula": "Hf12Ta18C120H24O81Si120", "method": "Quenched from the melt with the learned potential PET-MAD, and partly relaxed in r²SCAN with the channel's inner planes held. The barriers use this stack's line-up, HSE06 edges for the channel, and dielectric-dependent PBE0 edges for the vibrating glass. The channel is two mirrored halves, whose backs are capped with hydrogen and face each other across a gap.", "check_against_measurements": {"summary": "Barriers for holes were compared with 18 photoemission values from three groups, mostly of simple oxides on GaN. A change of insulator within one group's values was 0.63 eV off, against 1.03 eV for predicting no change, but among the metal oxides alone it was hardly better than predicting no change. Barriers for electrons failed the same check (1.6 eV off, no better than no change), and oxynitrides, the interface's own dipole and the other properties are unchecked.", "properties": {"barrier for holes": {"bar": "missed, with an error in a change of 0.63 eV, where 0.5 was allowed and predicting no change gives 1.03", "least_change_taken_as_resolved": "0.65 eV"}}, "failed": {"barrier for electrons": "an error in a change of 1.63 eV, against a bar of 0.50 and 1.60 for predicting no change"}}, "known_limit": "Against 12 measured cases on GaN and SiC, ten of this method's conduction edges were within about 0.8 eV, as often high as low. MgO's was about 3 eV too low, and that of an oxide of Al and Ti 1.5 eV too high. So a change in the barrier for electrons between insulators was no better than predicting none.", "caveats": ["By our own rule, a cell is partly crystallised if its cations' strongest Bragg peak is over half a perfect crystal's. Glassy ones have 0.15 to 0.4 of it, and some lie between.", "The hybrid's gaps of these glasses can miss those of real films by about 2 eV either way. Silica's is 9.9 eV against a measured 8.9 (Afanas'ev and Stesmans, 2000), and MgO's barriers on GaN are 2.3 eV for holes and 0.1 for electrons, against a measured 1.2 and 2.8 (Supardan and colleagues, 2019)."], "quench_ps": 14.1, "partly_crystallised": false, "strongest_bragg_peak_of_the_cations": 0.239, "barriers_ev": {"electrons": 0.125, "holes": 2.361}, "r2scan_gap_at_one_k_point_ev": 1.959, "largest_force_left_ev_angstrom": 0.573, "structure_from_learned_potential": {"lattice_angstrom": [[9.228, 5.328, 0.0], [-9.228, 5.328, 0.0], [0.0, 0.0, 45.922]], "sites_fractional": [["Si", 0.9931, 0.4934, 0.5982], ["Si", 0.1673, 0.836, 0.5973], ["Si", 0.0049, 0.0011, 0.5969], ["Si", 0.17, 0.3338, 0.5967], ["Si", 0.3355, 0.6701, 0.5992], ["Si", 0.3328, 0.1657, 0.5946], ["Si", 0.5021, 0.5032, 0.5972], ["Si", 0.6676, 0.8337, 0.5968], ["Si", 0.5024, 0.0012, 0.5967], ["Si", 0.6647, 0.3306, 0.5963], ["Si", 0.8338, 0.668, 0.5958], ["Si", 0.8336, 0.1655, 0.596], ["C", 0.1652, 0.6654, 0.5857], ["C", 0.3341, 0.999, 0.5826], ["C", 0.1675, 0.1675, 0.582], ["C", 0.3351, 0.5039, 0.5842], ["C", 0.4996, 0.8331, 0.5836], ["C", 0.4997, 0.3352, 0.5831], ["C", 0.6667, 0.6668, 0.5828], ["C", 0.8359, 0.9988, 0.5833], ["C", 0.6677, 0.1663, 0.5824], ["C", 0.8316, 0.4989, 0.5832], ["C", 0.0022, 0.8345, 0.5829], ["C", 0.0022, 0.3334, 0.5833], ["Si", 0.1665, 0.6663, 0.543], ["Si", 0.3333, 0.9995, 0.5417], ["Si", 0.1663, 0.1667, 0.5415], ["Si", 0.3337, 0.5012, 0.5424], ["Si", 0.4995, 0.8329, 0.5423], ["Si", 0.5001, 0.3341, 0.5419], ["Si", 0.6663, 0.6665, 0.5419], ["Si", 0.8339, 0.9996, 0.5421], ["Si", 0.6668, 0.1664, 0.5417], ["Si", 0.8331, 0.4996, 0.5421], ["Si", 0.0006, 0.8339, 0.5419], ["Si", 0.0004, 0.3336, 0.5422], ["C", 0.1667, 0.5, 0.5283], ["C", 0.3333, 0.8333, 0.5283], ["C", 0.1667, 1.0, 0.5283], ["C", 0.3333, 0.3333, 0.5283], ["C", 0.5, 0.6667, 0.5283], ["C", 0.5, 0.1667, 0.5283], ["C", 0.6667, 0.5, 0.5283], ["C", 0.8333, 0.8333, 0.5283], ["C", 0.6667, 1.0, 0.5283], ["C", 0.8333, 0.3333, 0.5283], ["C", 0.0, 0.6667, 0.5283], ["C", 0.0, 0.1667, 0.5283], ["Si", 0.1667, 0.5, 0.4871], ["Si", 0.3333, 0.8333, 0.4871], ["Si", 0.1667, 1.0, 0.4871], ["Si", 0.3333, 0.3333, 0.4871], ["Si", 0.5, 0.6667, 0.4871], ["Si", 0.5, 0.1667, 0.4871], ["Si", 0.6667, 0.5, 0.4871], ["Si", 0.8333, 0.8333, 0.4871], ["Si", 0.6667, 1.0, 0.4871], ["Si", 0.8333, 0.3333, 0.4871], ["Si", 0.0, 0.6667, 0.4871], ["Si", 0.0, 0.1667, 0.4871], ["C", 0.1667, 0.6667, 0.4734], ["C", 0.3333, 0.0, 0.4734], ["C", 0.1667, 0.1667, 0.4734], ["C", 0.3333, 0.5, 0.4734], ["C", 0.5, 0.8333, 0.4734], ["C", 0.5, 0.3333, 0.4734], ["C", 0.6667, 0.6667, 0.4734], ["C", 0.8333, 0.0, 0.4734], ["C", 0.6667, 0.1667, 0.4734], ["C", 0.8333, 0.5, 0.4734], ["C", 0.0, 0.8333, 0.4734], ["C", 0.0, 0.3333, 0.4734], ["Si", 0.1667, 0.6667, 0.4323], ["Si", 0.3333, 0.0, 0.4323], ["Si", 0.1667, 0.1667, 0.4323], ["Si", 0.3333, 0.5, 0.4323], ["Si", 0.5, 0.8333, 0.4323], ["Si", 0.5, 0.3333, 0.4323], ["Si", 0.6667, 0.6667, 0.4323], ["Si", 0.8333, 0.0, 0.4323], ["Si", 0.6667, 0.1667, 0.4323], ["Si", 0.8333, 0.5, 0.4323], ["Si", 0.0, 0.8333, 0.4323], ["Si", 0.0, 0.3333, 0.4323], ["C", 1.0, 0.5, 0.4187], ["C", 0.1667, 0.8333, 0.4187], ["C", 0.0, 0.0, 0.4187], ["C", 0.1667, 0.3333, 0.4187], ["C", 0.3333, 0.6667, 0.4187], ["C", 0.3333, 0.1667, 0.4187], ["C", 0.5, 0.5, 0.4187], ["C", 0.6667, 0.8333, 0.4187], ["C", 0.5, 1.0, 0.4187], ["C", 0.6667, 0.3333, 0.4187], ["C", 0.8333, 0.6667, 0.4187], ["C", 0.8333, 0.1667, 0.4187], ["Si", 1.0, 0.5, 0.3774], ["Si", 0.1667, 0.8333, 0.3774], ["Si", 0.0, 0.0, 0.3774], ["Si", 0.1667, 0.3333, 0.3774], ["Si", 0.3333, 0.6667, 0.3774], ["Si", 0.3333, 0.1667, 0.3774], ["Si", 0.5, 0.5, 0.3774], ["Si", 0.6667, 0.8333, 0.3774], ["Si", 0.5, 1.0, 0.3774], ["Si", 0.6667, 0.3333, 0.3774], ["Si", 0.8333, 0.6667, 0.3774], ["Si", 0.8333, 0.1667, 0.3774], ["C", 0.1667, 0.6667, 0.3637], ["C", 0.3333, 0.0, 0.3637], ["C", 0.1667, 0.1667, 0.3637], ["C", 0.3333, 0.5, 0.3637], ["C", 0.5, 0.8333, 0.3637], ["C", 0.5, 0.3333, 0.3637], ["C", 0.6667, 0.6667, 0.3637], ["C", 0.8333, 0.0, 0.3637], ["C", 0.6667, 0.1667, 0.3637], ["C", 0.8333, 0.5, 0.3637], ["C", 0.0, 0.8333, 0.3637], ["C", 0.0, 0.3333, 0.3637], ["H", 0.1667, 0.6667, 0.3404], ["H", 0.3333, 0.0, 0.3404], ["H", 0.1667, 0.1667, 0.3404], ["H", 0.3333, 0.5, 0.3404], ["H", 0.5, 0.8333, 0.3404], ["H", 0.5, 0.3333, 0.3404], ["H", 0.6667, 0.6667, 0.3404], ["H", 0.8333, 0.0, 0.3404], ["H", 0.6667, 0.1667, 0.3404], ["H", 0.8333, 0.5, 0.3404], ["H", 0.0, 0.8333, 0.3404], ["H", 0.0, 0.3333, 0.3404], ["Si", 0.9994, 0.501, 0.9992], ["Si", 0.1678, 0.8377, 0.999], ["Si", 0.9999, 0.0044, 0.0003], ["Si", 0.1678, 0.3362, 0.9998], ["Si", 0.3314, 0.6675, 0.0005], ["Si", 0.3342, 0.1707, 0.0008], ["Si", 0.5019, 0.5046, 0.0009], ["Si", 0.6634, 0.8393, 0.9988], ["Si", 0.4994, 0.0021, 0.0002], ["Si", 0.6687, 0.3419, 0.9986], ["Si", 0.835, 0.6731, 0.001], ["Si", 0.8332, 0.1706, 0.9995], ["C", 0.1648, 0.6688, 0.0132], ["C", 0.3333, 0.0029, 0.0136], ["C", 0.1673, 0.1703, 0.014], ["C", 0.3339, 0.5017, 0.0138], ["C", 0.4972, 0.8345, 0.014], ["C", 0.5024, 0.3376, 0.0137], ["C", 0.6674, 0.6731, 0.0136], ["C", 0.8315, 0.0033, 0.0134], ["C", 0.6672, 0.1728, 0.0127], ["C", 0.8348, 0.5045, 0.0134], ["C", 0.0018, 0.8379, 0.0135], ["C", 0.0004, 0.3354, 0.0136], ["Si", 0.1661, 0.667, 0.0545], ["Si", 0.3332, 0.0001, 0.0547], ["Si", 0.1666, 0.1674, 0.0548], ["Si", 0.3333, 0.5001, 0.0548], ["Si", 0.4996, 0.8333, 0.0548], ["Si", 0.5008, 0.334, 0.0548], ["Si", 0.6667, 0.6683, 0.0547], ["Si", 0.8327, 0.0005, 0.0545], ["Si", 0.667, 0.1682, 0.0543], ["Si", 0.8336, 0.5004, 0.0546], ["Si", 0.0005, 0.8341, 0.0547], ["Si", 1.0, 0.3335, 0.0546], ["C", 0.1667, 0.5, 0.0684], ["C", 0.3333, 0.8333, 0.0684], ["C", 0.1667, 1.0, 0.0684], ["C", 0.3333, 0.3333, 0.0684], ["C", 0.5, 0.6667, 0.0684], ["C", 0.5, 0.1667, 0.0684], ["C", 0.6667, 0.5, 0.0684], ["C", 0.8333, 0.8333, 0.0684], ["C", 0.6667, 1.0, 0.0684], ["C", 0.8333, 0.3333, 0.0684], ["C", 0.0, 0.6667, 0.0684], ["C", 0.0, 0.1667, 0.0684], ["Si", 0.1667, 0.5, 0.1097], ["Si", 0.3333, 0.8333, 0.1097], ["Si", 0.1667, 1.0, 0.1097], ["Si", 0.3333, 0.3333, 0.1097], ["Si", 0.5, 0.6667, 0.1097], ["Si", 0.5, 0.1667, 0.1097], ["Si", 0.6667, 0.5, 0.1097], ["Si", 0.8333, 0.8333, 0.1097], ["Si", 0.6667, 1.0, 0.1097], ["Si", 0.8333, 0.3333, 0.1097], ["Si", 0.0, 0.6667, 0.1097], ["Si", 0.0, 0.1667, 0.1097], ["C", 0.1667, 0.6667, 0.1234], ["C", 0.3333, 0.0, 0.1234], ["C", 0.1667, 0.1667, 0.1234], ["C", 0.3333, 0.5, 0.1234], ["C", 0.5, 0.8333, 0.1234], ["C", 0.5, 0.3333, 0.1234], ["C", 0.6667, 0.6667, 0.1234], ["C", 0.8333, 0.0, 0.1234], ["C", 0.6667, 0.1667, 0.1234], ["C", 0.8333, 0.5, 0.1234], ["C", 0.0, 0.8333, 0.1234], ["C", 0.0, 0.3333, 0.1234], ["Si", 0.1667, 0.6667, 0.1645], ["Si", 0.3333, 0.0, 0.1645], ["Si", 0.1667, 0.1667, 0.1645], ["Si", 0.3333, 0.5, 0.1645], ["Si", 0.5, 0.8333, 0.1645], ["Si", 0.5, 0.3333, 0.1645], ["Si", 0.6667, 0.6667, 0.1645], ["Si", 0.8333, 0.0, 0.1645], ["Si", 0.6667, 0.1667, 0.1645], ["Si", 0.8333, 0.5, 0.1645], ["Si", 0.0, 0.8333, 0.1645], ["Si", 0.0, 0.3333, 0.1645], ["C", 1.0, 0.5, 0.1781], ["C", 0.1667, 0.8333, 0.1781], ["C", 0.0, 0.0, 0.1781], ["C", 0.1667, 0.3333, 0.1781], ["C", 0.3333, 0.6667, 0.1781], ["C", 0.3333, 0.1667, 0.1781], ["C", 0.5, 0.5, 0.1781], ["C", 0.6667, 0.8333, 0.1781], ["C", 0.5, 1.0, 0.1781], ["C", 0.6667, 0.3333, 0.1781], ["C", 0.8333, 0.6667, 0.1781], ["C", 0.8333, 0.1667, 0.1781], ["Si", 1.0, 0.5, 0.2193], ["Si", 0.1667, 0.8333, 0.2193], ["Si", 0.0, 0.0, 0.2193], ["Si", 0.1667, 0.3333, 0.2193], ["Si", 0.3333, 0.6667, 0.2193], ["Si", 0.3333, 0.1667, 0.2193], ["Si", 0.5, 0.5, 0.2193], ["Si", 0.6667, 0.8333, 0.2193], ["Si", 0.5, 1.0, 0.2193], ["Si", 0.6667, 0.3333, 0.2193], ["Si", 0.8333, 0.6667, 0.2193], ["Si", 0.8333, 0.1667, 0.2193], ["C", 0.1667, 0.6667, 0.233], ["C", 0.3333, 0.0, 0.233], ["C", 0.1667, 0.1667, 0.233], ["C", 0.3333, 0.5, 0.233], ["C", 0.5, 0.8333, 0.233], ["C", 0.5, 0.3333, 0.233], ["C", 0.6667, 0.6667, 0.233], ["C", 0.8333, 0.0, 0.233], ["C", 0.6667, 0.1667, 0.233], ["C", 0.8333, 0.5, 0.233], ["C", 0.0, 0.8333, 0.233], ["C", 0.0, 0.3333, 0.233], ["H", 0.1667, 0.6667, 0.2563], ["H", 0.3333, 0.0, 0.2563], ["H", 0.1667, 0.1667, 0.2563], ["H", 0.3333, 0.5, 0.2563], ["H", 0.5, 0.8333, 0.2563], ["H", 0.5, 0.3333, 0.2563], ["H", 0.6667, 0.6667, 0.2563], ["H", 0.8333, 0.0, 0.2563], ["H", 0.6667, 0.1667, 0.2563], ["H", 0.8333, 0.5, 0.2563], ["H", 0.0, 0.8333, 0.2563], ["H", 0.0, 0.3333, 0.2563], ["O", 0.5795, 0.2592, 0.7345], ["O", 0.6135, 0.0115, 0.8609], ["O", 0.3379, 0.5368, 0.9093], ["O", 0.4242, 0.2351, 0.679], ["Ta", 0.6744, 0.5489, 0.9392], ["O", 0.8237, 0.6701, 0.9651], ["Ta", 0.4815, 0.2962, 0.7663], ["Ta", 0.7471, 0.2457, 0.7304], ["O", 0.6597, 0.8249, 0.6319], ["O", 0.0288, 0.3411, 0.6783], ["O", 0.2186, 0.9557, 0.7672], ["Hf", 0.8715, 0.6912, 0.6719], ["O", 0.9666, 0.4704, 0.6331], ["O", 0.1805, 0.3258, 0.6323], ["O", 0.7848, 0.4979, 0.9121], ["O", 0.5352, 0.818, 0.698], ["Ta", 0.664, 0.8908, 0.8365], ["O", 0.8038, 0.3803, 0.8296], ["O", 0.368, 0.9969, 0.8364], ["Ta", 0.8832, 0.2825, 0.8077], ["O", 0.9113, 0.4148, 0.7191], ["Ta", 0.15, 0.8405, 0.839], ["O", 0.6866, 0.7778, 0.8074], ["O", 0.656, 0.1624, 0.9208], ["O", 0.5053, 0.9974, 0.9652], ["O", 0.3924, 0.8334, 0.7567], ["Hf", 0.8344, 0.3471, 0.9308], ["O", 0.8533, 0.3497, 0.8846], ["O", 0.0482, 0.8823, 0.6844], ["O", 0.7228, 0.0608, 0.7357], ["Hf", 0.5465, 0.1639, 0.6612], ["O", 0.3154, 0.6471, 0.9651], ["O", 0.4823, 0.1373, 0.7862], ["O", 0.3465, 0.0478, 0.9104], ["Ta", 0.0514, 0.9443, 0.7789], ["O", 0.7215, 0.2173, 0.6861], ["O", 0.286, 0.5178, 0.755], ["O", 0.6349, 0.4811, 0.7725], ["O", 0.506, 0.4147, 0.9113], ["Hf", 0.7272, 0.6964, 0.7739], ["O", 0.1042, 0.9711, 0.8205], ["O", 0.807, 0.2817, 0.7722], ["O", 0.0823, 0.3659, 0.8002], ["O", 0.7646, 0.4825, 0.6794], ["O", 0.9643, 0.7093, 0.8555], ["Ta", 0.2231, 0.3353, 0.7758], ["Hf", 0.5492, 0.6988, 0.6651], ["O", 0.526, 0.9026, 0.8086], ["Ta", 0.4783, 0.5444, 0.8808], ["O", 0.1708, 0.8489, 0.6335], ["Hf", 0.2493, 0.7537, 0.667], ["Ta", 0.624, 0.9791, 0.9346], ["O", 0.5872, 0.7191, 0.7451], ["O", 0.3323, 0.2953, 0.7446], ["O", 0.1671, 0.3408, 0.9638], ["O", 0.0382, 0.635, 0.677], ["Ta", 0.455, 0.015, 0.8762], ["O", 0.9242, 0.7457, 0.7883], ["Ta", 0.3861, 0.9328, 0.7919], ["Hf", 0.7455, 0.9015, 0.7189], ["O", 0.6829, 0.3702, 0.9623], ["Ta", 0.1985, 0.0221, 0.663], ["O", 0.8374, 0.6796, 0.6308], ["Hf", 0.3465, 0.2216, 0.9248], ["Hf", 0.3456, 0.3551, 0.6627], ["O", 0.6849, 0.5591, 0.8646], ["Ta", 0.7305, 0.3959, 0.867], ["O", 0.077, 0.138, 0.7729], ["O", 0.0271, 0.0121, 0.6329], ["O", 0.5026, 0.0056, 0.6321], ["O", 0.328, 0.1589, 0.6303], ["O", 0.365, 0.3361, 0.7981], ["O", 0.8316, 0.1735, 0.9632], ["O", 0.8376, 0.1615, 0.6311], ["O", 0.0209, 0.3402, 0.9211], ["O", 0.995, 0.4863, 0.9636], ["O", 0.3388, 0.1806, 0.9657], ["Ta", 0.395, 0.6915, 0.7333], ["O", 0.14, 0.6381, 0.9177], ["O", 0.4012, 0.5212, 0.6873], ["O", 0.5519, 0.2297, 0.8709], ["O", 0.6926, 0.6934, 0.9118], ["O", 0.6511, 0.8521, 0.9636], ["O", 0.1651, 0.1704, 0.6783], ["O", 0.8606, 0.0184, 0.6871], ["O", 0.1702, 0.8435, 0.9637], ["Ta", 0.1931, 0.5146, 0.9356], ["O", 0.2625, 0.6739, 0.7048], ["O", 0.5383, 0.7238, 0.8594], ["O", 0.7188, 0.7259, 0.6889], ["O", 0.338, 0.966, 0.6777], ["O", 0.8184, 0.097, 0.8199], ["O", 0.5165, 0.508, 0.9651], ["O", 0.9985, 0.8379, 0.9072], ["O", 0.3424, 0.6821, 0.6365], ["O", 0.2414, 0.844, 0.8761], ["O", 0.8769, 0.88, 0.7495], ["Hf", 0.1745, 0.8371, 0.9209], ["O", 0.2045, 0.7647, 0.8086], ["O", 0.8011, 0.0115, 0.9162], ["Ta", 0.9099, 0.4245, 0.6747], ["Ta", 0.8427, 0.7544, 0.8806], ["O", 0.1586, 0.1736, 0.9118], ["O", 0.3665, 0.4084, 0.8574], ["O", 0.6496, 0.3127, 0.6314], ["O", 0.4971, 0.5091, 0.6336], ["Hf", 0.9797, 0.1578, 0.6588], ["Hf", 0.9889, 0.1397, 0.935], ["O", 0.4699, 0.8863, 0.9078], ["O", 0.828, 0.8922, 0.8599], ["O", 0.0009, 0.0149, 0.9653]]}, "structure_after_r2scan": {"lattice_angstrom": [[9.228, 5.328, 0.0], [-9.228, 5.328, 0.0], [0.0, 0.0, 45.922]], "sites_fractional": [["Si", 0.9973, 0.4941, 0.5999], ["Si", 0.1683, 0.8348, 0.5962], ["Si", 0.0027, 0.9995, 0.5956], ["Si", 0.1677, 0.3307, 0.5967], ["Si", 0.3349, 0.668, 0.5975], ["Si", 0.3329, 0.1652, 0.596], ["Si", 0.5, 0.5005, 0.5963], ["Si", 0.6687, 0.8341, 0.5955], ["Si", 0.4996, 0.9985, 0.5977], ["Si", 0.6664, 0.3306, 0.5965], ["Si", 0.8332, 0.6655, 0.5959], ["Si", 0.8338, 0.1646, 0.5962], ["C", 0.1654, 0.6645, 0.5852], ["C", 0.3346, 0.9998, 0.5828], ["C", 0.1677, 0.1656, 0.5822], ["C", 0.3333, 0.5008, 0.5837], ["C", 0.4999, 0.8331, 0.5833], ["C", 0.4996, 0.3334, 0.5834], ["C", 0.6665, 0.6653, 0.5827], ["C", 0.8357, 0.999, 0.5826], ["C", 0.6663, 0.1641, 0.5832], ["C", 0.8343, 0.4982, 0.584], ["C", 0.001, 0.8322, 0.5829], ["C", 0.0014, 0.333, 0.5837], ["Si", 0.1659, 0.6655, 0.5428], ["Si", 0.3337, 0.0001, 0.5419], ["Si", 0.1667, 0.1664, 0.5416], ["Si", 0.3332, 0.5004, 0.5421], ["Si", 0.4997, 0.8335, 0.5421], ["Si", 0.4998, 0.3335, 0.542], ["Si", 0.6663, 0.666, 0.5417], ["Si", 0.834, 0.9999, 0.5417], ["Si", 0.6664, 0.1658, 0.5421], ["Si", 0.8337, 0.4993, 0.5424], ["Si", 0.0003, 0.8333, 0.5418], ["Si", 0.0003, 0.3336, 0.5424], ["C", 0.1667, 0.5, 0.5283], ["C", 0.3333, 0.8333, 0.5283], ["C", 0.1667, 1.0, 0.5283], ["C", 0.3333, 0.3333, 0.5283], ["C", 0.5, 0.6667, 0.5283], ["C", 0.5, 0.1667, 0.5283], ["C", 0.6667, 0.5, 0.5283], ["C", 0.8333, 0.8333, 0.5283], ["C", 0.6667, 1.0, 0.5283], ["C", 0.8333, 0.3333, 0.5283], ["C", 0.0, 0.6667, 0.5283], ["C", 0.0, 0.1667, 0.5283], ["Si", 0.1667, 0.5, 0.4871], ["Si", 0.3333, 0.8333, 0.4871], ["Si", 0.1667, 1.0, 0.4871], ["Si", 0.3333, 0.3333, 0.4871], ["Si", 0.5, 0.6667, 0.4871], ["Si", 0.5, 0.1667, 0.4871], ["Si", 0.6667, 0.5, 0.4871], ["Si", 0.8333, 0.8333, 0.4871], ["Si", 0.6667, 1.0, 0.4871], ["Si", 0.8333, 0.3333, 0.4871], ["Si", 0.0, 0.6667, 0.4871], ["Si", 0.0, 0.1667, 0.4871], ["C", 0.1667, 0.6667, 0.4734], ["C", 0.3333, 0.0, 0.4734], ["C", 0.1667, 0.1667, 0.4734], ["C", 0.3333, 0.5, 0.4734], ["C", 0.5, 0.8333, 0.4734], ["C", 0.5, 0.3333, 0.4734], ["C", 0.6667, 0.6667, 0.4734], ["C", 0.8333, 0.0, 0.4734], ["C", 0.6667, 0.1667, 0.4734], ["C", 0.8333, 0.5, 0.4734], ["C", 0.0, 0.8333, 0.4734], ["C", 0.0, 0.3333, 0.4734], ["Si", 0.1667, 0.6667, 0.4323], ["Si", 0.3333, 0.0, 0.4323], ["Si", 0.1667, 0.1667, 0.4323], ["Si", 0.3333, 0.5, 0.4323], ["Si", 0.5, 0.8333, 0.4323], ["Si", 0.5, 0.3333, 0.4323], ["Si", 0.6667, 0.6667, 0.4323], ["Si", 0.8333, 0.0, 0.4323], ["Si", 0.6667, 0.1667, 0.4323], ["Si", 0.8333, 0.5, 0.4323], ["Si", 0.0, 0.8333, 0.4323], ["Si", 0.0, 0.3333, 0.4323], ["C", 1.0, 0.5, 0.4187], ["C", 0.1667, 0.8333, 0.4187], ["C", 0.0, 0.0, 0.4187], ["C", 0.1667, 0.3333, 0.4187], ["C", 0.3333, 0.6667, 0.4187], ["C", 0.3333, 0.1667, 0.4187], ["C", 0.5, 0.5, 0.4187], ["C", 0.6667, 0.8333, 0.4187], ["C", 0.5, 1.0, 0.4187], ["C", 0.6667, 0.3333, 0.4187], ["C", 0.8333, 0.6667, 0.4187], ["C", 0.8333, 0.1667, 0.4187], ["Si", 1.0, 0.5, 0.3774], ["Si", 0.1667, 0.8333, 0.3774], ["Si", 0.0, 0.0, 0.3774], ["Si", 0.1667, 0.3333, 0.3774], ["Si", 0.3333, 0.6667, 0.3774], ["Si", 0.3333, 0.1667, 0.3774], ["Si", 0.5, 0.5, 0.3774], ["Si", 0.6667, 0.8333, 0.3774], ["Si", 0.5, 1.0, 0.3774], ["Si", 0.6667, 0.3333, 0.3774], ["Si", 0.8333, 0.6667, 0.3774], ["Si", 0.8333, 0.1667, 0.3774], ["C", 0.1667, 0.6667, 0.3637], ["C", 0.3333, 0.0, 0.3637], ["C", 0.1667, 0.1667, 0.3637], ["C", 0.3333, 0.5, 0.3637], ["C", 0.5, 0.8333, 0.3637], ["C", 0.5, 0.3333, 0.3637], ["C", 0.6667, 0.6667, 0.3637], ["C", 0.8333, 0.0, 0.3637], ["C", 0.6667, 0.1667, 0.3637], ["C", 0.8333, 0.5, 0.3637], ["C", 0.0, 0.8333, 0.3637], ["C", 0.0, 0.3333, 0.3637], ["H", 0.1667, 0.6667, 0.3404], ["H", 0.3333, 0.0, 0.3404], ["H", 0.1667, 0.1667, 0.3404], ["H", 0.3333, 0.5, 0.3404], ["H", 0.5, 0.8333, 0.3404], ["H", 0.5, 0.3333, 0.3404], ["H", 0.6667, 0.6667, 0.3404], ["H", 0.8333, 0.0, 0.3404], ["H", 0.6667, 0.1667, 0.3404], ["H", 0.8333, 0.5, 0.3404], ["H", 0.0, 0.8333, 0.3404], ["H", 0.0, 0.3333, 0.3404], ["Si", 0.998, 0.4978, 0.9996], ["Si", 0.1655, 0.8343, 0.9987], ["Si", 0.9986, 0.0015, 0.0006], ["Si", 0.1665, 0.3337, 0.0002], ["Si", 0.3301, 0.6651, 0.0004], ["Si", 0.3326, 0.1681, 0.0006], ["Si", 0.5005, 0.5023, 0.0011], ["Si", 0.6627, 0.8366, 0.9992], ["Si", 0.4979, 0.9991, 0.0001], ["Si", 0.6671, 0.339, 0.9989], ["Si", 0.8332, 0.6704, 0.0008], ["Si", 0.8327, 0.1679, 0.9999], ["C", 0.164, 0.6668, 0.013], ["C", 0.3318, 0.0002, 0.0131], ["C", 0.1664, 0.1679, 0.0139], ["C", 0.3331, 0.5001, 0.0137], ["C", 0.4961, 0.8321, 0.014], ["C", 0.5005, 0.335, 0.0136], ["C", 0.6664, 0.6707, 0.0136], ["C", 0.8309, 0.0009, 0.0136], ["C", 0.666, 0.1702, 0.0125], ["C", 0.8336, 0.5024, 0.0133], ["C", 0.0002, 0.835, 0.0133], ["C", 0.9996, 0.3332, 0.0138], ["Si", 0.166, 0.6668, 0.0544], ["Si", 0.3328, 0.9995, 0.0545], ["Si", 0.1665, 0.167, 0.0548], ["Si", 0.3333, 0.4998, 0.0549], ["Si", 0.4991, 0.8327, 0.0547], ["Si", 0.5004, 0.3335, 0.0548], ["Si", 0.6666, 0.6678, 0.0547], ["Si", 0.8326, 0.0001, 0.0546], ["Si", 0.6666, 0.1677, 0.0543], ["Si", 0.8334, 0.5002, 0.0546], ["Si", 0.0002, 0.8335, 0.0546], ["Si", 0.9998, 0.333, 0.0547], ["C", 0.1667, 0.5, 0.0684], ["C", 0.3333, 0.8333, 0.0684], ["C", 0.1667, 1.0, 0.0684], ["C", 0.3333, 0.3333, 0.0684], ["C", 0.5, 0.6667, 0.0684], ["C", 0.5, 0.1667, 0.0684], ["C", 0.6667, 0.5, 0.0684], ["C", 0.8333, 0.8333, 0.0684], ["C", 0.6667, 1.0, 0.0684], ["C", 0.8333, 0.3333, 0.0684], ["C", 0.0, 0.6667, 0.0684], ["C", 0.0, 0.1667, 0.0684], ["Si", 0.1667, 0.5, 0.1097], ["Si", 0.3333, 0.8333, 0.1097], ["Si", 0.1667, 1.0, 0.1097], ["Si", 0.3333, 0.3333, 0.1097], ["Si", 0.5, 0.6667, 0.1097], ["Si", 0.5, 0.1667, 0.1097], ["Si", 0.6667, 0.5, 0.1097], ["Si", 0.8333, 0.8333, 0.1097], ["Si", 0.6667, 1.0, 0.1097], ["Si", 0.8333, 0.3333, 0.1097], ["Si", 0.0, 0.6667, 0.1097], ["Si", 0.0, 0.1667, 0.1097], ["C", 0.1667, 0.6667, 0.1234], ["C", 0.3333, 0.0, 0.1234], ["C", 0.1667, 0.1667, 0.1234], ["C", 0.3333, 0.5, 0.1234], ["C", 0.5, 0.8333, 0.1234], ["C", 0.5, 0.3333, 0.1234], ["C", 0.6667, 0.6667, 0.1234], ["C", 0.8333, 0.0, 0.1234], ["C", 0.6667, 0.1667, 0.1234], ["C", 0.8333, 0.5, 0.1234], ["C", 0.0, 0.8333, 0.1234], ["C", 0.0, 0.3333, 0.1234], ["Si", 0.1667, 0.6667, 0.1645], ["Si", 0.3333, 0.0, 0.1645], ["Si", 0.1667, 0.1667, 0.1645], ["Si", 0.3333, 0.5, 0.1645], ["Si", 0.5, 0.8333, 0.1645], ["Si", 0.5, 0.3333, 0.1645], ["Si", 0.6667, 0.6667, 0.1645], ["Si", 0.8333, 0.0, 0.1645], ["Si", 0.6667, 0.1667, 0.1645], ["Si", 0.8333, 0.5, 0.1645], ["Si", 0.0, 0.8333, 0.1645], ["Si", 0.0, 0.3333, 0.1645], ["C", 1.0, 0.5, 0.1781], ["C", 0.1667, 0.8333, 0.1781], ["C", 0.0, 0.0, 0.1781], ["C", 0.1667, 0.3333, 0.1781], ["C", 0.3333, 0.6667, 0.1781], ["C", 0.3333, 0.1667, 0.1781], ["C", 0.5, 0.5, 0.1781], ["C", 0.6667, 0.8333, 0.1781], ["C", 0.5, 1.0, 0.1781], ["C", 0.6667, 0.3333, 0.1781], ["C", 0.8333, 0.6667, 0.1781], ["C", 0.8333, 0.1667, 0.1781], ["Si", 1.0, 0.5, 0.2193], ["Si", 0.1667, 0.8333, 0.2193], ["Si", 0.0, 0.0, 0.2193], ["Si", 0.1667, 0.3333, 0.2193], ["Si", 0.3333, 0.6667, 0.2193], ["Si", 0.3333, 0.1667, 0.2193], ["Si", 0.5, 0.5, 0.2193], ["Si", 0.6667, 0.8333, 0.2193], ["Si", 0.5, 1.0, 0.2193], ["Si", 0.6667, 0.3333, 0.2193], ["Si", 0.8333, 0.6667, 0.2193], ["Si", 0.8333, 0.1667, 0.2193], ["C", 0.1667, 0.6667, 0.233], ["C", 0.3333, 0.0, 0.233], ["C", 0.1667, 0.1667, 0.233], ["C", 0.3333, 0.5, 0.233], ["C", 0.5, 0.8333, 0.233], ["C", 0.5, 0.3333, 0.233], ["C", 0.6667, 0.6667, 0.233], ["C", 0.8333, 0.0, 0.233], ["C", 0.6667, 0.1667, 0.233], ["C", 0.8333, 0.5, 0.233], ["C", 0.0, 0.8333, 0.233], ["C", 0.0, 0.3333, 0.233], ["H", 0.1667, 0.6667, 0.2563], ["H", 0.3333, 0.0, 0.2563], ["H", 0.1667, 0.1667, 0.2563], ["H", 0.3333, 0.5, 0.2563], ["H", 0.5, 0.8333, 0.2563], ["H", 0.5, 0.3333, 0.2563], ["H", 0.6667, 0.6667, 0.2563], ["H", 0.8333, 0.0, 0.2563], ["H", 0.6667, 0.1667, 0.2563], ["H", 0.8333, 0.5, 0.2563], ["H", 0.0, 0.8333, 0.2563], ["H", 0.0, 0.3333, 0.2563], ["O", 0.5784, 0.2473, 0.734], ["O", 0.5723, 0.9716, 0.8556], ["O", 0.3283, 0.5239, 0.9085], ["O", 0.4766, 0.2959, 0.6796], ["Ta", 0.6699, 0.5398, 0.9395], ["O", 0.8202, 0.6651, 0.9646], ["Ta", 0.4479, 0.2465, 0.7632], ["Ta", 0.7402, 0.2258, 0.7274], ["O", 0.6658, 0.83, 0.6308], ["O", 0.0432, 0.3356, 0.6787], ["O", 0.1631, 0.8685, 0.7596], ["Hf", 0.8598, 0.6791, 0.6721], ["O", 0.9929, 0.4821, 0.6356], ["O", 0.1756, 0.3173, 0.632], ["O", 0.7753, 0.4845, 0.9115], ["O", 0.4836, 0.8003, 0.6879], ["Ta", 0.6285, 0.8539, 0.8325], ["O", 0.7906, 0.3481, 0.8299], ["O", 0.3345, 0.0053, 0.8414], ["Ta", 0.8592, 0.2464, 0.8061], ["O", 0.9206, 0.3923, 0.7202], ["Ta", 0.1493, 0.8327, 0.838], ["O", 0.6492, 0.7411, 0.8024], ["O", 0.6563, 0.1564, 0.9222], ["O", 0.5016, 0.9904, 0.9651], ["O", 0.3474, 0.7578, 0.7477], ["Hf", 0.8338, 0.3418, 0.9312], ["O", 0.8503, 0.3396, 0.8852], ["O", 0.0136, 0.8788, 0.6845], ["O", 0.6973, 0.0335, 0.7356], ["Hf", 0.5456, 0.1751, 0.6615], ["O", 0.3124, 0.6421, 0.9648], ["O", 0.4262, 0.065, 0.778], ["O", 0.3297, 0.0227, 0.911], ["Ta", 0.0118, 0.8813, 0.7738], ["O", 0.6986, 0.1864, 0.687], ["O", 0.2406, 0.4466, 0.7468], ["O", 0.5801, 0.4392, 0.7726], ["O", 0.4969, 0.4012, 0.9122], ["Hf", 0.68, 0.6522, 0.7693], ["O", 0.0762, 0.9283, 0.8132], ["O", 0.7863, 0.2551, 0.7712], ["O", 0.0572, 0.3131, 0.7972], ["O", 0.8087, 0.4813, 0.6819], ["O", 0.9588, 0.7052, 0.8542], ["Ta", 0.1787, 0.2695, 0.7714], ["Hf", 0.539, 0.6901, 0.6593], ["O", 0.4832, 0.8562, 0.8035], ["Ta", 0.4644, 0.5204, 0.8807], ["O", 0.1784, 0.8527, 0.6324], ["Hf", 0.2955, 0.7869, 0.6663], ["Ta", 0.6222, 0.9716, 0.9349], ["O", 0.5484, 0.6795, 0.7374], ["O", 0.303, 0.2371, 0.7402], ["O", 0.1651, 0.3374, 0.9641], ["O", 0.0701, 0.6874, 0.6747], ["Ta", 0.4353, 0.9935, 0.8765], ["O", 0.8734, 0.6887, 0.7828], ["Ta", 0.3445, 0.8612, 0.7802], ["Hf", 0.7192, 0.8797, 0.7167], ["O", 0.6797, 0.3664, 0.9624], ["Ta", 0.1663, 0.9951, 0.6611], ["O", 0.8315, 0.6722, 0.6311], ["Hf", 0.3418, 0.2043, 0.9243], ["Hf", 0.3425, 0.3448, 0.6627], ["O", 0.6758, 0.5399, 0.8639], ["Ta", 0.723, 0.377, 0.8671], ["O", 0.0378, 0.0778, 0.7659], ["O", 0.0195, 0.0059, 0.6319], ["O", 0.4871, 0.9944, 0.6337], ["O", 0.3302, 0.1624, 0.6324], ["O", 0.3141, 0.2644, 0.7945], ["O", 0.8325, 0.1683, 0.9635], ["O", 0.8385, 0.1566, 0.6313], ["O", 0.0175, 0.3304, 0.9212], ["O", 0.9918, 0.4793, 0.9639], ["O", 0.3361, 0.1761, 0.9653], ["Ta", 0.3491, 0.6062, 0.7232], ["O", 0.1244, 0.6204, 0.9181], ["O", 0.3892, 0.5149, 0.6882], ["O", 0.5469, 0.2111, 0.8734], ["O", 0.6802, 0.6767, 0.9101], ["O", 0.6508, 0.8469, 0.9639], ["O", 0.1697, 0.1606, 0.6778], ["O", 0.8496, 0.0123, 0.6882], ["O", 0.161, 0.8338, 0.963], ["Ta", 0.1888, 0.5051, 0.9361], ["O", 0.2143, 0.6149, 0.6969], ["O", 0.512, 0.6897, 0.8564], ["O", 0.6969, 0.7112, 0.6858], ["O", 0.3269, 0.9847, 0.6791], ["O", 0.7808, 0.0557, 0.816], ["O", 0.5149, 0.5059, 0.9651], ["O", 0.9821, 0.8238, 0.9056], ["O", 0.3457, 0.6801, 0.6345], ["O", 0.2309, 0.814, 0.8762], ["O", 0.8353, 0.8327, 0.7447], ["Hf", 0.1536, 0.8168, 0.9204], ["O", 0.1945, 0.7412, 0.8088], ["O", 0.7992, 0.0038, 0.9161], ["Ta", 0.988, 0.4791, 0.68], ["Ta", 0.8271, 0.7386, 0.8783], ["O", 0.1549, 0.1611, 0.9123], ["O", 0.354, 0.3754, 0.8589], ["O", 0.6564, 0.3172, 0.6316], ["O", 0.4911, 0.5058, 0.6329], ["Hf", 0.9736, 0.1517, 0.6594], ["Hf", 0.9853, 0.1312, 0.9353], ["O", 0.4718, 0.8776, 0.9076], ["O", 0.7982, 0.8644, 0.8557], ["O", 0.9979, 0.008, 0.9655]]}, "definitions": "The barrier for holes is the channel's valence edge less the insulator's, and that for electrons is the insulator's conduction edge less the channel's. By our own rule, the glass's valence edge passes over one filled level for every 20 anions, which in oxides usually puts it 0.2 to 0.7 eV under the highest, and with nitrogen can put it further. Its conduction edge passes over up to as many empty levels that are spread over fewer than ten atoms.", "run_times": ["r²SCAN and HSE06 on the channel's crystal (8 atoms): 8 s on 16 vCPUs (Intel Xeon).", "melt, quench and vibrations of the glass with PET-MAD, 6 runs (99 atoms): 2,014 to 2,420 s each on 4 vCPUs (AMD EPYC).", "r²SCAN relaxation of the glass in the DFT code, 6 runs (99 atoms): 110 to 450 s each on 16 vCPUs (AMD EPYC, Intel Xeon).", "levels of the glass in the DFT code, once with HSE06 and twice with dielectric-dependent PBE0, 6 runs (99 atoms): 310 to 580 s each on 16 vCPUs (AMD EPYC, Intel Xeon).", "melt and quench of the insulator on the channel with PET-MAD, 10 runs (279 atoms): 1,137 to 3,322 s each on 16 vCPUs (AMD EPYC, Intel Xeon).", "r²SCAN relaxation of the stack in the DFT code, 10 runs (375 atoms): 276 to 710 s each on 16 vCPUs (AMD EPYC, Intel Xeon)."]}